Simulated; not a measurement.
{"formula": "Pd9SnBi2", "space_group": "P4/mmm", "property": "plasma frequency and Fermi velocity", "method": {"name": "r²SCAN", "program": "The DFT code and BoltzTraP2 26.3.1", "known_error": "In our tests on 28 metals, its plasma frequencies missed the measured ones by 13% in the median and were mostly too high, most of all in the magnets Fe and FeSn, at 1.7 and 2.6 times the measured."}, "notes": ["BoltzTraP2 interpolated the bands from 676 irreducible k-points. The sums over the Fermi surface are at 300 K, without spin–orbit coupling. The plasma frequency is Drude's, unscreened. All electrons are taken to have one mean free path λ, which isn't calculated. Correlations that make electrons heavier are left out."], "values": {"plasma_frequency_eV": 3.59, "rms_fermi_velocity_1e5_m_per_s": 3.86, "resistivity_times_mean_free_path_1e-16_ohm_m2": 16.4, "lowest_plasma_frequency_eV": 3.08, "highest_plasma_frequency_eV": 3.83, "resistivity_times_mean_free_path_along_best_axis_1e-16_ohm_m2": 14.1, "resistivity_times_mean_free_path_along_worst_axis_1e-16_ohm_m2": 24.2}, "structure": {"cell": {"a": 4.074, "c": 12.178}, "sites": [["Pd", "1a", 0, 0, 0], ["Pd", "2e", 0, 0.5, 0.5], ["Pd", "2g", 0, 0, 0.331], ["Pd", "4i", 0, 0.5, 0.1591], ["Sn", "1c", 0.5, 0.5, 0], ["Bi", "2h", 0.5, 0.5, 0.3297]], "relaxed_in": "r²SCAN", "starting_structure": "a calculated one from the Alexandria database"}, "ground_state": {"method": "r²SCAN", "program": "dft", "energy_above_hull_meV_per_atom": 17, "magnetic_order": "none"}, "notes_on_the_results": {"notes": ["The plasma frequency is 3.83 eV in the ab plane and 3.08 along c, with a root mean square of 3.59. On their own k-mesh, these sums have 0.56 states per eV and atom at the Fermi level.", "The resistivity times λ is 14.1 × 10⁻¹⁶ Ω m² in the ab plane and 24.2 along c, with a harmonic mean of 16.4."]}, "run_times": {"this_property": ["r²SCAN single point with band energies (12 atoms, 256 k-points, bands at 50 k-points): 30 s on 4 vCPUs (AMD EPYC).", "r²SCAN single point with band energies, 6 runs (12 atoms, 256 k-points): from 14 s (bands at 112 k-points) to 29 s (bands at 320 k-points) on 16 vCPUs (AMD EPYC), summing to 2.4 min.", "BoltzTraP2, band interpolation and Boltzmann transport, 4 runs (12 atoms): from 3 s (8 bands, 50 irreducible k-points) to 7 s (8 bands, 676 irreducible k-points) on 4 vCPUs (Intel Xeon), summing to 18 s.", "Together these used 42 vCPU-minutes."]}}